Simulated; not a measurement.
{"material": "amorphous SiO₂/largely crystalline HfO₂ with an oxide layer of Cs", "family": "dipole layers between amorphous silica and largely crystalline hafnia", "design": {"dopant": "Cs", "codopant": null, "share": 50}, "added_cations_1e14_per_cm2": {"Cs": 7.26}, "method": "Learned potentials made this structure. NEP89 quenched the two films, and PET-MAD relaxed them, and then, with every mass set to 25 u, melted the middle of the stack at 5000 K, held it at 3200 K for 4.5 ps, cooled it to 1400 K in 9 ps and then to 100 K, and relaxed it. r²SCAN at 500 eV (PAW, Γ point, dipole correction) then relaxed it for up to 12 steps, towards 0.12 eV/Å. Atoms tagged 0 stayed where the potentials put them, and those tagged 2 moved as one body. The undoped stacks' and crystalline oxides' values were calculated beforehand in the DFT code, with the same PAW files. A threshold shift is the vacuum step of a blank, which is the same stack with a layer of HfO₂, less this stack's.", "check_against_measurements": "This method missed its check: for six elements, differences between mean shifts were 0.32 V off, where 0.25 was allowed and predicting no change gives 0.44. That supports a large change's direction, and not its size. The other quantities are unchecked. No measured shift was compared for Cs.", "limits": "There is no silicon channel, gate metal or fixed charge, and the layer was put at the interface by hand. The potentials have no explicit long-range electrostatics. PET-MAD's energies favour large dipoles more than r²SCAN's do, so it probably exaggerates differences between layers. The slab's free faces can set its gap. The melt's height is fixed by an assumed volume for each oxide, which the added thickness mostly repeats.", "note": "This is one small glass. Its step scatters from glass to glass by 0.6 to 1.2 V, depending on the layer, so only the mean of many is a prediction. A state's shares are as the DFT code divides it among the atoms, and another division would give other shares.", "zero_of_the_shifts": "The blank only adds HfO₂ to HfO₂, which should shift nothing, yet its vacuum step lies 0.26 ± 0.05 V from that of the stack with no layer, for an unknown cause. So the zero of these shifts is unsure by about that much, and those from the blank were mostly more negative than the measured ones.", "threshold_shift_of_all_cells_V": {"mean": -2.41, "standard_error": 0.131, "cells": 118, "mean_from_the_stack_with_no_layer": -2.133}, "r2SCAN": {"vacuum_step_hafnia_less_silica_eV": 0.503, "slab_gap_eV": 2.991, "highest_filled_state_shares": {"Si": 0.0, "O": 0.95, "Hf": 0.05, "Cs": 0.0}, "lowest_empty_state_shares": {"Si": 0.0, "O": 0.91, "Hf": 0.06, "Cs": 0.03}, "threshold_shift_V": -2.119, "largest_force_left_eV_per_angstrom": 2.407, "dopants": {"Cs": {"effective_coordination_number": 4.59, "oxygen_bond_angstrom": 2.963, "share_of_its_oxygens_on_Si": 0.56, "share_of_its_oxygens_on_Hf": 0.44}}, "Si_O_Si_bridges": 44, "oxygens_on_one_Si": 5, "O_O_bonds": 1}, "structure_from_the_learned_potentials": {"cell_angstrom": [10.5, 10.5, 30.0], "elements": "Si O Si O O O O O O Si O O O O Si Si O Si O Si O O O O Si O Si Si O O Si O O Si Si Si O O O Si O Si O O O Si Si Si Si O O O O O O O O O O O Si Si O O Si O O Si O O O O Hf O O O O O O O O O O O Hf Hf Hf O Hf O O O O O Hf Hf O O Hf O Hf O O O Hf O O O O Hf Hf O O Hf O O O O Hf Hf O O Hf Hf O O Hf O O Hf O O O Hf Hf O O O Hf O Hf O Hf O O Cs O O Cs O Cs Cs Cs Cs Cs Cs", "tags": "111010101100101011100001100001100000100110101101111001101110001000011100111121222112111212221112212122221211222122212111211211122111122112212222111111111111", "positions_angstrom": [[7.812, 10.17, 11.321], [10.443, 0.944, 10.098], [4.871, 9.502, 11.281], [9.895, 1.526, 5.977], [5.135, 1.804, 14.553], [2.95, 8.216, 5.255], [6.423, 9.788, 11.966], [3.954, 6.67, 8.68], [9.541, 5.759, 10.453], [8.034, 5.191, 10.499], [7.539, 0.433, 5.209], [5.524, 9.154, 5.18], [4.075, 8.762, 12.398], [8.316, 4.594, 7.621], [7.672, 2.709, 11.896], [4.426, 3.384, 8.503], [3.678, 2.611, 12.435], [6.989, 5.315, 8.417], [2.134, 2.214, 10.291], [0.412, 2.685, 6.52], [1.203, 8.597, 7.166], [1.874, 0.763, 8.145], [1.94, 2.366, 6.104], [9.29, 9.617, 11.72], [10.1, 0.603, 11.65], [10.326, 4.081, 5.955], [7.068, 9.426, 5.65], [8.041, 10.284, 8.25], [0.317, 2.795, 8.149], [6.365, 6.857, 8.076], [3.625, 1.976, 10.931], [9.375, 7.399, 7.2], [2.1, 6.208, 6.749], [9.219, 7.242, 5.583], [4.06, 9.236, 5.91], [2.875, 1.327, 6.954], [8.087, 3.543, 13.222], [3.12, 4.274, 8.174], [8.546, 5.795, 5.258], [7.124, 4.952, 13.413], [8.424, 1.23, 11.76], [1.636, 7.568, 5.976], [0.488, 1.056, 12.817], [5.764, 4.244, 8.15], [7.233, 5.618, 11.879], [5.118, 2.695, 13.279], [8.265, 1.59, 6.086], [5.06, 7.827, 8.485], [0.415, 6.681, 10.369], [4.559, 2.976, 10.045], [7.578, 10.168, 9.75], [0.289, 7.352, 5.05], [3.415, 0.221, 5.911], [1.032, 6.907, 11.792], [5.214, 8.618, 9.905], [9.588, 9.929, 7.914], [7.61, 5.812, 14.606], [6.164, 2.22, 12.06], [8.131, 3.526, 10.602], [7.849, 1.303, 7.664], [10.303, 8.498, 7.964], [2.657, 5.803, 8.224], [1.5, 5.923, 9.347], [7.112, 9.356, 7.282], [8.732, 4.411, 6.077], [4.313, 8.902, 7.461], [8.168, 8.371, 5.049], [1.046, 1.72, 9.177], [4.178, 0.448, 10.84], [10.491, 8.03, 9.493], [4.19, 2.051, 7.6], [7.878, 3.098, 5.584], [4.475, 9.968, 19.203], [2.513, 0.423, 19.318], [0.783, 3.149, 20.875], [0.74, 5.967, 21.334], [0.785, 4.249, 24.95], [4.383, 4.395, 17.383], [4.286, 4.249, 24.95], [0.786, 9.498, 24.951], [9.538, 1.84, 22.941], [7.778, 0.65, 21.333], [7.816, 3.165, 21.224], [7.786, 9.497, 24.95], [7.793, 9.869, 19.774], [4.297, 4.502, 19.258], [5.979, 7.294, 20.711], [4.288, 9.497, 24.95], [2.516, 7.032, 20.842], [6.037, 9.815, 23.131], [6.035, 1.842, 22.941], [9.538, 9.814, 23.13], [7.804, 5.929, 21.334], [4.356, 0.623, 21.266], [0.761, 4.498, 19.075], [2.536, 8.347, 24.521], [4.283, 7.057, 24.888], [9.455, 0.682, 19.25], [9.537, 3.098, 24.523], [4.044, 8.311, 20.359], [4.287, 5.682, 23.42], [7.789, 4.248, 24.951], [7.789, 7.056, 24.891], [4.288, 1.808, 24.898], [9.597, 7.292, 20.747], [2.536, 4.567, 23.132], [6.221, 8.706, 19.202], [2.489, 3.241, 19.092], [9.537, 4.562, 23.128], [6.037, 3.097, 24.524], [9.537, 8.347, 24.522], [6.192, 3.43, 19.295], [0.787, 7.056, 24.895], [4.288, 0.435, 23.425], [2.531, 7.093, 22.937], [4.319, 5.944, 21.311], [0.787, 1.807, 24.896], [0.888, 9.4, 17.329], [7.806, 4.602, 19.818], [0.619, 9.912, 19.123], [2.538, 1.845, 22.943], [6.15, 0.729, 19.24], [9.591, 2.055, 20.781], [2.537, 3.099, 24.525], [0.73, 0.656, 21.291], [7.785, 8.401, 21.171], [2.493, 1.943, 20.727], [6.038, 4.565, 23.133], [6.038, 7.09, 22.939], [6.001, 2.046, 20.811], [6.127, 5.911, 19.313], [1.006, 8.341, 20.4], [4.248, 3.104, 20.884], [7.788, 0.432, 23.423], [0.786, 5.684, 23.421], [9.376, 3.414, 19.178], [9.331, 8.663, 19.195], [7.787, 1.806, 24.893], [0.788, 0.435, 23.424], [2.514, 5.824, 19.271], [7.789, 5.682, 23.421], [9.54, 7.09, 22.939], [6.037, 8.348, 24.521], [2.538, 9.819, 23.134], [0.719, 4.664, 17.178], [3.038, 6.983, 16.788], [9.478, 5.915, 19.314], [4.185, 9.682, 17.357], [0.35, 4.245, 14.193], [5.592, 4.28, 13.507], [1.636, 9.132, 13.882], [9.404, 7.152, 16.717], [3.767, 5.988, 11.732], [2.764, 1.896, 16.598], [5.819, 9.458, 15.135], [6.858, 3.113, 16.564]]}, "structure_after_r2SCAN": {"cell_angstrom": [10.5, 10.5, 30.0], "elements": "Si O Si O O O O O O Si O O O O Si Si O Si O Si O O O O Si O Si Si O O Si O O Si Si Si O O O Si O Si O O O Si Si Si Si O O O O O O O O O O O Si Si O O Si O O Si O O O O Hf O O O O O O O O O O O Hf Hf Hf O Hf O O O O O Hf Hf O O Hf O Hf O O O Hf O O O O Hf Hf O O Hf O O O O Hf Hf O O Hf Hf O O Hf O O Hf O O O Hf Hf O O O Hf O Hf O Hf O O Cs O O Cs O Cs Cs Cs Cs Cs Cs", "tags": "111010101100101011100001100001100000100110101101111001101110001000011100111121222112111212221112212122221211222122212111211211122111122112212222111111111111", "positions_angstrom": [[7.808, 10.15, 11.313], [10.433, 0.894, 10.079], [4.891, 9.448, 11.216], [9.895, 1.526, 5.977], [5.402, 1.385, 14.218], [2.95, 8.216, 5.255], [6.404, 9.808, 11.933], [3.954, 6.67, 8.68], [9.45, 5.899, 10.364], [8.071, 5.078, 10.476], [7.539, 0.433, 5.209], [5.524, 9.154, 5.18], [4.11, 8.587, 12.245], [8.316, 4.594, 7.621], [7.832, 2.66, 11.877], [4.426, 3.384, 8.503], [3.747, 2.501, 12.413], [6.996, 5.288, 8.418], [2.103, 2.179, 10.318], [0.412, 2.685, 6.52], [1.203, 8.597, 7.166], [1.874, 0.763, 8.145], [1.94, 2.366, 6.104], [9.268, 9.493, 11.641], [10.179, 0.41, 11.616], [10.326, 4.081, 5.955], [7.068, 9.426, 5.65], [8.041, 10.284, 8.25], [0.317, 2.795, 8.149], [6.383, 6.823, 8.068], [3.612, 1.903, 10.897], [9.375, 7.399, 7.2], [2.1, 6.208, 6.749], [9.219, 7.242, 5.583], [4.06, 9.236, 5.91], [2.875, 1.327, 6.954], [8.154, 3.451, 13.269], [3.12, 4.274, 8.174], [8.546, 5.795, 5.258], [7.103, 4.794, 13.413], [8.521, 1.139, 11.868], [1.636, 7.568, 5.976], [0.659, 0.728, 12.758], [5.764, 4.244, 8.15], [7.147, 5.367, 11.82], [5.248, 2.495, 13.154], [8.265, 1.59, 6.086], [5.078, 7.811, 8.46], [0.41, 6.67, 10.328], [4.517, 2.951, 10.034], [7.577, 10.247, 9.748], [0.289, 7.352, 5.05], [3.415, 0.221, 5.911], [1.042, 6.756, 11.762], [5.317, 8.617, 9.84], [9.588, 9.929, 7.914], [7.486, 5.855, 14.462], [6.279, 2.299, 11.843], [8.501, 3.456, 10.645], [7.849, 1.303, 7.664], [10.303, 8.498, 7.964], [2.657, 5.803, 8.224], [1.462, 5.89, 9.301], [7.112, 9.356, 7.282], [8.732, 4.411, 6.077], [4.313, 8.902, 7.461], [8.168, 8.371, 5.049], [1.028, 1.701, 9.176], [4.173, 0.384, 10.765], [10.556, 8.064, 9.492], [4.19, 2.051, 7.6], [7.878, 3.098, 5.584], [5.305, 9.148, 18.546], [3.341, -0.378, 18.658], [1.811, 2.408, 19.888], [1.562, 5.236, 20.634], [1.62, 3.508, 24.282], [4.531, 2.998, 17.21], [5.122, 3.509, 24.282], [1.621, 8.758, 24.282], [10.373, 1.099, 22.273], [8.605, -0.045, 20.664], [8.692, 2.436, 20.54], [8.622, 8.756, 24.282], [8.606, 9.12, 19.128], [5.169, 3.869, 19.049], [6.835, 6.574, 20.085], [5.123, 8.757, 24.282], [3.331, 6.37, 20.189], [6.872, 9.074, 22.462], [6.87, 1.101, 22.273], [10.373, 9.074, 22.462], [8.626, 5.206, 20.653], [5.185, -0.105, 20.592], [1.506, 3.943, 18.351], [3.371, 7.607, 23.853], [5.118, 6.317, 24.22], [10.248, -0.016, 18.582], [10.373, 2.357, 23.855], [4.943, 7.594, 19.876], [5.122, 4.942, 22.752], [8.624, 3.508, 24.283], [8.624, 6.315, 24.223], [5.123, 1.067, 24.229], [10.412, 6.589, 20.107], [3.371, 3.826, 22.464], [7.081, 7.936, 18.566], [3.329, 2.543, 18.316], [10.373, 3.821, 22.46], [6.872, 2.357, 23.856], [10.373, 7.606, 23.854], [6.973, 2.732, 18.736], [1.622, 6.315, 24.226], [5.123, -0.305, 22.757], [3.366, 6.353, 22.269], [5.142, 5.137, 20.628], [1.623, 1.066, 24.228], [1.432, 8.811, 16.513], [8.655, 3.864, 19.166], [1.383, 9.173, 18.35], [3.374, 1.104, 22.274], [6.971, -0.006, 18.571], [10.461, 1.323, 20.083], [3.372, 2.359, 23.857], [1.568, -0.031, 20.622], [8.612, 7.686, 20.563], [3.38, 1.029, 20.092], [6.873, 3.824, 22.464], [6.873, 6.35, 22.27], [6.87, 1.269, 20.184], [6.877, 5.162, 18.658], [1.842, 7.61, 19.649], [5.037, 2.354, 20.326], [8.623, -0.308, 22.755], [1.621, 4.944, 22.753], [10.202, 2.714, 18.501], [10.116, 7.934, 18.565], [8.622, 1.065, 24.224], [1.623, -0.306, 22.756], [3.36, 5.135, 18.651], [8.624, 4.941, 22.753], [10.375, 6.35, 22.271], [6.872, 7.607, 23.852], [3.373, 9.078, 22.465], [1.479, 4.168, 16.504], [3.991, 5.91, 15.992], [10.282, 5.228, 18.661], [5.023, 8.764, 16.764], [1.005, 3.509, 13.849], [5.618, 4.068, 13.616], [1.669, 8.593, 13.743], [9.913, 6.469, 16.052], [3.798, 5.825, 11.637], [3.191, 0.778, 15.902], [6.504, 8.457, 14.618], [7.44, 1.354, 16.198]]}, "run_times": ["melt and quench of 2 cells with the learned potential PET-MAD, 64 runs (156 atoms): 2,062 to 5,764 s each on 4 vCPUs (AMD EPYC, Intel Xeon).", "r²SCAN relaxation, 125 runs (156 atoms): 145 to 1,074 s each on 16 vCPUs (AMD EPYC, Intel Xeon).", "HSE06 single point, 4 runs (156 atoms): 440 to 993 s each on 16 vCPUs (AMD EPYC, Intel Xeon)."]}